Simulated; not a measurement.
{"film": "amorphous In–Ga oxide (In:Ga = 1:5)", "defect": "one F in place of an O", "series": "F atoms in place of O in amorphous In–Ga oxide (In:Ga = 1:5), from site to site", "method": "Plane-wave PAW DFT in our DFT code, at the one k-point (¼, ¼, ¼) and at the film's own fixed lattice. r²SCAN found the structures, with the middle of a smooth cutoff at 330 eV in the searches and then at 540 eV. HSE06, DD-PBE0 and HISS are single points at those structures, at 510 eV. DD-PBE0 has 1/ε∞ = 0.298 of exact exchange, by the film's calculated ε∞, and HISS is a double range-separated hybrid. An even number of electrons was relaxed without spin, and then tested for a lower magnetic state in r²SCAN, but not in the hybrids. \"HSE06, relaxed\" is no single point, but has each structure converged again in HSE06. At each charge DFT relaxed starting structures about the site. Where a first round of those gave a form of the wanted sort, with an even number of electrons, a learned potential proposed more. The lowest form of that sort was taken, which needn't be the lowest in the cell. Where hops were searched, it then settled, step by step, into any lower minimum that it reaches with its charge kept, either over less than 0.2 eV or, if that minimum is no hop away, by a way no higher than its lowest hop. The film wasn't annealed about it. At +1 it's the ion F⁻ at the chosen O's site, or within 2.5 Å of it. At −1, r²SCAN searched for a form that traps two further electrons on metals, of which one lies within 4.2 Å of that site or of the ion. Where there is none, or the level (+1/−1) lies over the conduction edge, it's a shallow donor as far as this search shows, and any such trap is at most metastable. Its starts had the ion at or beside its site, so that form and level are for an ion that has had no time to diffuse away. Parting into a neutral vacancy and a distant ion is often lower, and is estimated apart, where both were calculated. That adds the vacancy's formation energy to that of the added ion that is its cell's lowest in r²SCAN, with no interaction or barrier. Charge 0 wasn't searched, since all three traps of one electron that we tested gave it to the band in a larger cell. A formation energy has the Fermi level at the same method's conduction edge, counts F from ½F₂ and O from ½O₂ at rest, and has Kumagai and Oba's correction for a charge's images. A level (q/q′) is the Fermi level at which those charges' lowest forms tie. Unless they say otherwise, levels are counted from the same method's conduction edge in the perfect cell, with its atoms at rest, so a positive one is in the band. The valence edge is that cell's highest filled level, and a level under it means that the holes would rather be in the band. Two charges' forms may lie at different places, and what is calculated from both then includes the energy of that move. The edges are from a 2×2×2 mesh through Γ. Electrons that spread over more than a quarter of the atoms are the band's, and give no value. Atoms' charges and spins, lengths and harmonic wavenumbers are r²SCAN's, the last with all but the defect's own atoms held. A free energy adds the ideal gases, those atoms' modes and an O₂'s spin states, less the chosen O's three modes for each O of the film that those atoms include or replace, and no other change in the film's vibrations or edges. To see whether the glass itself had relaxed, each of r²SCAN's forms was undone and relaxed, which can miss a gain. A form one hop away wasn't, and may include one. It's the end of a hop that was recorded, and others may end lower. In, Ga and Zn count as bonded to O, F or N within 2.65, 2.35 and 2.5 Å, and to Cl within 0.35 more. Two anions are bonded within 2.1 Å, or 2.3 with Cl. A metal's count of O leaves out an added O₂. Its bond to O is broken or made if it passes that length by 0.15 Å on both sides. Coordinates are in Å from the middle of the defect's anions, or from the O that has most of a lone hole, as are a form's distances to the chosen site and to other forms. The film's change leaves out any atom that is added or taken out, with its bonds.", "film's_making": "The film is modelled by 8 cubic, periodic and stoichiometric cells of 180 atoms, with no surface and no hydrogen of their own. A learned potential cooled each from a melt, at 10 K/ps from 1,900 to 700 K, at no pressure. r²SCAN relaxed the cells to zero pressure, though a cube keeps a shear stress of about 1 GPa, and aged them: it put a vacancy (neutral, and +2) or a proton at each O, or a hydride beside each metal atom, relaxed, undid that and relaxed again, and kept any form that was over 0.04 eV lower with no O–O or metal–metal bond. A wider search can still find lower ones. A sputtered or ALD film isn't made so, and its structure may differ.", "known_errors": "At 30 sites of ten such defects in three compositions, r²SCAN's search was repeated with up to twice the starts and other random shakes. Of their 55 forms, 51 kept their energy within 0.05 eV. The other four differed by 0.3 to 0.5 eV (20 to 35% of r²SCAN's mean gap), two each way, so a search can miss a lower form. The two that fell were among the five traps beside F or Cl, so the level (+1/−1) may well be too high, there by 0.15 eV. In cells four times as large, relaxed again in r²SCAN at the lower cutoff and with no new search, 55 formation energies moved by 0.13 eV, and 39 levels by 0.12 (root mean squares; both about 9% of that gap). Those of charged added O, of two holes and of two trapped electrons moved by up to 0.5. At the same structures, 16 r²SCAN levels differed in VASP by 0.04 eV, and 47 formation energies by 0.08 (root mean squares; 3 and 6% of that gap). From each method's conduction edge, 27 two-electron levels of added O, and of N, F or Cl in an O's place, lay on average 0.60 eV higher in r²SCAN than in the RPA with G₀W₀'s edge, and 0.42 higher in HSE06 (20 and 14% of G₀W₀'s gap). DD-PBE0's and HISS's differed from the RPA's by 2 and 4% of it (root mean squares).", "lab_check": "No energy or level of this defect in an amorphous film was compared with a measurement, so those and their trends with composition are unchecked. In crystals, the enthalpies of making ZnF₂ and GaF₃ from their metals' oxides and F₂, with O₂ given off, were compared with measured ones, at 298 K and with r²SCAN's harmonic modes. HSE06's were 2.5% off (0.05 eV for each F; a root mean square), within our bar of 0.2 eV, r²SCAN's and DD-PBE0's 3%, and HISS's 6%. In crystalline In₂O₃ and ZnO, r²SCAN's search found no form that traps further electrons. That agrees with measured films of In₂O₃ and (Mg,Zn)O, in which F is a shallow donor, though most of their F gives no carrier. HSE06's gap of amorphous InGaZnO₄ is 21% under measured ones, and DD-PBE0's and HISS's are 8 to 9% over.", "cell": {"atoms": "In12 Ga60 O108", "side_Å": 12.97, "film's_density_g/cm³": 5.5}, "site": "cell 1, site 114 (Ga3), an O that was chosen at random, apart from its cell's others", "that_O_in_the_perfect_film": {"its_metals_(and_how_many_O_each_has)": "Ga at 1.84 Å (4 O), Ga at 1.90 Å (5 O), Ga at 1.98 Å (6 O)", "Bader_charge_e": -1.32, "electron's_potential_energy_over_the_mean_at_O_eV": 0.18, "atoms_within_3.5_Å_of_it_xyz": "O 0.00 0.00 0.00; Ga 1.28 -0.38 -1.28; Ga 0.22 0.06 1.89; Ga -1.37 0.76 -1.22; O -0.03 -0.05 -2.62; O 1.81 1.17 1.61; O -2.22 -0.95 -1.22; Ga -0.81 -2.12 -1.50; O 1.03 -2.20 -1.37; O -0.54 2.41 -1.31; O -1.57 0.36 2.39; O 0.43 -1.89 2.15; O -2.64 1.65 -0.01; Ga 1.76 2.82 0.77; O 2.99 -0.02 -1.66"}, "cell's_gap_eV": {"r²SCAN": 2.09, "HSE06": 3.2, "DD-PBE0": 4.38, "HISS": 4.18, "HSE06, relaxed": 3.23}, "calculated_static_permittivity_in_the_correction": 11.8, "charges": [{"charge": "+1", "starting_structures": "24", "it_is": "a fluoride ion", "its_anions": [{"atom": "F", "its_metals_(and_how_many_O_each_has)": "Ga at 1.91 Å (3 O), Ga at 2.04 Å (4 O)", "Bader_charge_e": -0.79}], "from_the_chosen_site_Å": 0.21, "film's_change": {"furthest_move": "O by 0.60 Å", "move_over_0.5_Å": "1 O", "bonds_broken": "1 Ga–O", "bonds_made": "1 Ga–O"}, "atoms_within_3.5_Å_xyz": "F 0.00 0.00 0.00; Ga 1.17 -0.34 -1.47; Ga 0.09 0.18 2.03; Ga -1.65 0.91 -1.50; O 1.61 1.24 1.60; O -0.20 0.04 -2.67; O 0.86 -2.13 -1.40; O -0.58 2.37 -1.18; O -2.29 -0.83 -1.20; Ga -0.97 -2.08 -1.55; O 0.29 -1.76 2.12; O -1.71 0.47 2.32; O -2.83 1.73 -0.14; O 2.88 0.06 -1.70; Ga 1.58 2.90 0.75; O -1.45 -3.17 -0.10", "its_own_atoms'_wavenumbers_cm⁻¹": [430, 273, 234], "formation_energy_eV": {"r²SCAN": -0.57, "HSE06": -0.34, "DD-PBE0": 0.11, "HISS": -0.04, "HSE06, relaxed": -0.32}, "of_which_the_images'_correction_in_r²SCAN_eV": 0.12, "to_add_for_a_free_energy_eV": {"against": "1 bar of F₂ and 0.2 bar of O₂", "100 °C": -0.06, "250 °C": -0.09, "400 °C": -0.12}}, {"charge": "−1", "starting_structures": "46, of which 23 shared their charge with a band, or had no bond to hold it", "it_is": "a fluoride ion, with two electrons trapped near it", "its_anions": [{"atom": "F", "its_metals_(and_how_many_O_each_has)": "Ga at 1.91 Å (4 O), Ga at 2.08 Å (5 O)", "Bader_charge_e": -0.81}], "trapped_electrons": {"of_the_highest_filled_level": "Ga with 3 O has 33% (and gains 0.78 e)"}, "from_the_chosen_site_Å": 0.21, "film's_change": {"furthest_move": "Ga by 1.60 Å", "move_over_0.5_Å": "1 Ga", "bonds_broken": "1 Ga–O"}, "atoms_within_3.5_Å_xyz": "F 0.00 0.00 0.00; Ga 0.33 0.07 1.88; Ga -1.24 0.73 -1.50; O -2.02 -0.96 -1.28; Ga -0.46 -1.92 -1.82; O 1.86 1.18 1.53; O -0.34 2.33 -1.39; O -1.45 0.41 2.29; Ga 2.45 -1.16 -0.44; O -0.11 -0.21 -2.79; O 0.50 -1.88 2.03; O -2.49 1.64 -0.20; O 1.31 -2.26 -1.49; O -1.05 -3.17 -0.30; Ga 1.88 2.77 0.59", "its_own_atoms'_wavenumbers_cm⁻¹": [430, 222, 205], "trapped_electrons'_Kohn–Sham_level_from_the_conduction_edge_eV": {"r²SCAN": 0.3, "HSE06": 0.04, "DD-PBE0": -0.76, "HISS": -0.11, "HSE06, relaxed": -0.39}, "formation_energy_eV": {"r²SCAN": 1.15, "HSE06": 1.24, "DD-PBE0": 0.94, "HISS": 1.41, "HSE06, relaxed": 1.08}, "of_which_the_images'_correction_in_r²SCAN_eV": 0.13, "to_add_for_a_free_energy_eV": {"against": "1 bar of F₂ and 0.2 bar of O₂", "100 °C": -0.08}}], "between_the_charges'_forms_in_r²SCAN_Å": {"+1 and −1": 0.3}, "levels_from_the_conduction_edge_eV": {"(+1/−1)": {"r²SCAN": 0.86, "HSE06": 0.79, "DD-PBE0": 0.41, "HISS": 0.72, "HSE06, relaxed": 0.7}}, "stablest_of_these_charges_at_the_conduction_edge,_before_any_hop": {"r²SCAN": "+1", "HSE06": "+1", "DD-PBE0": "+1", "HISS": "+1", "HSE06, relaxed": "+1"}, "those_methods_agree_on_it": true, "formation_energy_of_this_site's_bare_vacancy,_before_any_settling_elsewhere,_by_charge_eV": {"+2": {"r²SCAN": 2.82, "HSE06": 3.1, "DD-PBE0": 4.16, "HISS": 4.17, "HSE06, relaxed": 3.14}, "0": {"r²SCAN": 4.0, "HSE06": 3.84, "DD-PBE0": 3.96, "HISS": 4.29, "HSE06, relaxed": 3.84}}, "energy_of_filling_it_from_½F₂,_with_electrons_at_the_conduction_edge_eV": {"from charge 0 to +1": {"r²SCAN": -4.57, "HSE06": -4.19, "DD-PBE0": -3.85, "HISS": -4.34, "HSE06, relaxed": -4.16}, "from charge +2 to +1": {"r²SCAN": -3.39, "HSE06": -3.45, "DD-PBE0": -4.04, "HISS": -4.21, "HSE06, relaxed": -3.46}}, "if_it_parts_into_that_vacancy_and_a_distant_ion": {"added_ions_compared_in_this_cell": 2, "formation_energy_of_the_lowest_at_−1_eV": {"r²SCAN": -3.3, "HSE06": -3.24, "DD-PBE0": -3.82, "HISS": -3.91, "HSE06, relaxed": -3.27}, "its_sum_with_the_neutral_vacancy's_eV": {"r²SCAN": 0.7, "HSE06": 0.6, "DD-PBE0": 0.14, "HISS": 0.39, "HSE06, relaxed": 0.57}, "that_sum_over_the_searched_form_at_−1_eV": {"r²SCAN": -0.46, "HSE06": -0.64, "DD-PBE0": -0.8, "HISS": -1.02, "HSE06, relaxed": -0.51}, "level_(+1/−1)_with_that_sum,_from_the_conduction_edge_eV": {"r²SCAN": 0.63, "HSE06": 0.47, "DD-PBE0": 0.01, "HISS": 0.22, "HSE06, relaxed": 0.44}}, "notes": ["At charge +1, this is the form into which it settled while its hops were searched, 0.11 eV under the first search's lowest in r²SCAN. ", "At charge −1, in r²SCAN, HSE06 and HISS, the highest filled level lies over the conduction edge or within 0.3 eV of it, so in a larger cell the band may take its electrons.", "In r²SCAN, HSE06, DD-PBE0, HISS and relaxed HSE06 it's a shallow donor here, unless the ion can leave its site behind, and this form at −1 is at most metastable."], "note_on_the_runs": "A run of rough relaxations has up to four, with the time of all and the steps of the longest.", "run_times": ["rough r²SCAN relaxations of a search, in our DFT code, 25 runs (180 atoms): 105 to 1,087 s each on 4 vCPUs (AMD EPYC, AMD EPYC 9755, Intel Xeon).", "relaxations with a learned potential, and not DFT (180 atoms): 6 s on one shared H100.", "r²SCAN relaxation and single point, in our DFT code, 4 runs (180 atoms): 178 to 1,550 s each on 8 vCPUs (AMD EPYC, AMD EPYC 9755, Intel Xeon).", "single points in HSE06, DD-PBE0, HISS, with the search for lower states, in our DFT code, 3 runs (180 atoms): 40 to 67 s each on one H100.", "HSE06 relaxation and single point, in our DFT code, 3 runs (180 atoms): 22 to 27 s each on one H100.", "r²SCAN force constants by finite differences, in our DFT code, 4 runs (180 atoms): 325 to 683 s each on 8 vCPUs (AMD EPYC 9755, Intel Xeon).", "the molecule F₂ in each method, with its modes, in our DFT code (2 atoms): 280 s on 8 vCPUs (Intel Xeon).", "the molecule O₂ in each method, in our DFT code (2 atoms): 52 s on one H200.", "rough r²SCAN relaxations of a search, in our DFT code (180 atoms): 7 s on one H200.", "r²SCAN relaxation and single point, in our DFT code (180 atoms): 11 s on one H200.", "single points in HSE06, DD-PBE0, HISS, with the search for lower states, in our DFT code (180 atoms): 41 s on one H200.", "HSE06 relaxation and single point, in our DFT code (180 atoms): 24 s on one H200.", "single points in r²SCAN, HSE06, DD-PBE0, HISS, with the search for lower states, in our DFT code (180 atoms): 135 s on one H200.", "single points in HSE06, with the search for lower states, in our DFT code (180 atoms): 35 s on one H200."]}